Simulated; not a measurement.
{"material": "amorphous SiO₂/largely crystalline HfO₂ with an oxide layer of 50% Po and 50% Ta", "family": "dipole layers between amorphous silica and largely crystalline hafnia", "design": {"dopant": "Po", "codopant": "Ta", "share": 50}, "added_cations_1e14_per_cm2": {"Po": 3.63, "Ta": 3.63}, "method": "Learned potentials made this structure. NEP89 quenched the two films, and PET-MAD relaxed them, and then, with every mass set to 25 u, melted the middle of the stack at 5000 K, held it at 3200 K for 4.5 ps, cooled it to 1400 K in 9 ps and then to 100 K, and relaxed it. r²SCAN at 500 eV (PAW, Γ point, dipole correction) then relaxed it for up to 12 steps, towards 0.12 eV/Å. Atoms tagged 0 stayed where the potentials put them, and those tagged 2 moved as one body. The undoped stacks' and crystalline oxides' values were calculated beforehand in the DFT code, with the same PAW files. A threshold shift is the vacuum step of a blank, which is the same stack with a layer of HfO₂, less this stack's.", "check_against_measurements": "This method missed its check: for six elements, differences between mean shifts were 0.32 V off, where 0.25 was allowed and predicting no change gives 0.44. That supports a large change's direction, and not its size. The other quantities are unchecked. No measured shift was compared for Po.", "limits": "There is no silicon channel, gate metal or fixed charge, and the layer was put at the interface by hand. The potentials have no explicit long-range electrostatics. PET-MAD's energies favour large dipoles more than r²SCAN's do, so it probably exaggerates differences between layers. The slab's free faces can set its gap. The melt's height is fixed by an assumed volume for each oxide, which the added thickness mostly repeats.", "note": "This is one small glass. Its step scatters from glass to glass by 0.6 to 1.2 V, depending on the layer, so only the mean of many is a prediction. A state's shares are as the DFT code divides it among the atoms, and another division would give other shares.", "zero_of_the_shifts": "The blank only adds HfO₂ to HfO₂, which should shift nothing, yet its vacuum step lies 0.26 ± 0.05 V from that of the stack with no layer, for an unknown cause. So the zero of these shifts is unsure by about that much, and those from the blank were mostly more negative than the measured ones.", "threshold_shift_of_all_cells_V": {"mean": -0.796, "standard_error": 0.076, "cells": 125, "mean_from_the_stack_with_no_layer": -0.512}, "r2SCAN": {"vacuum_step_hafnia_less_silica_eV": -1.578, "slab_gap_eV": 3.018, "highest_filled_state_shares": {"O": 0.95, "Si": 0.04, "Hf": 0.0, "Ta": 0.0, "Po": 0.02}, "lowest_empty_state_shares": {"O": 0.43, "Si": 0.02, "Hf": 0.01, "Ta": 0.03, "Po": 0.52}, "threshold_shift_V": -0.03, "largest_force_left_eV_per_angstrom": 2.429, "dopants": {"Po": {"effective_coordination_number": 3.6, "oxygen_bond_angstrom": 2.089, "share_of_its_oxygens_on_Si": 0.36, "share_of_its_oxygens_on_Hf": 0.36}, "Ta": {"effective_coordination_number": 5.02, "oxygen_bond_angstrom": 1.939, "share_of_its_oxygens_on_Si": 0.25, "share_of_its_oxygens_on_Hf": 0.6}}, "Si_O_Si_bridges": 43, "oxygens_on_one_Si": 10, "O_O_bonds": 0}, "structure_from_the_learned_potentials": {"cell_angstrom": [10.5, 10.5, 29.0], "elements": "O O O Si O Si O Si O O O Si Si O Si O Si O O Si O O O Si Si O O O Si Si O Si O Si O Si O Si O Si O O Si O Si O O O O Si O O O O O O O O O O Si O Si O Si O O O O O Si O Hf Hf O Hf O O O O O O Hf O Hf Hf O Hf O Hf O O O O O Hf Hf Hf O O Hf O Hf O O O O Hf Hf O O O Hf O O O Hf O O Hf O O O Hf O O O O O O Hf O Hf O O O Hf O O Hf O O Hf O Ta O O Po O O O O Po O O O O Ta Ta O O Po O O O O O Po Ta O", "tags": "11101001101000111110100100000011100101010110010010110101001111001000111022211212212212111122111211121212112121212212112221222121211121221212122111111111111111111111111111", "positions_angstrom": [[2.625, 5.864, 9.793], [1.303, 0.401, 16.407], [4.516, 0.465, 9.693], [3.048, 6.274, 8.305], [5.89, 5.789, 9.62], [3.704, 4.766, 5.84], [3.866, 1.414, 7.35], [3.383, 0.047, 10.773], [0.413, 7.726, 11.791], [5.513, 8.206, 5.225], [6.468, 2.897, 10.899], [8.765, 9.824, 6.158], [5.03, 0.634, 8.167], [2.208, 0.648, 5.401], [0.984, 1.39, 12.111], [6.377, 8.411, 9.783], [5.686, 7.204, 8.89], [8.587, 8.786, 11.419], [8.435, 1.523, 9.712], [8.962, 6.721, 6.349], [6.368, 8.033, 12.371], [8.94, 5.704, 7.628], [10.147, 10.12, 5.313], [4.244, 10.216, 13.608], [7.987, 1.631, 8.144], [7.657, 6.452, 5.378], [0.04, 3.918, 8.786], [5.44, 9.821, 7.275], [5.764, 9.775, 5.668], [8.961, 4.293, 8.425], [4.629, 3.353, 15.255], [10.161, 9.1, 11.266], [0.932, 1.337, 8.892], [3.611, 1.467, 5.75], [2.461, 5.691, 5.237], [6.989, 9.011, 11.195], [8.666, 0.412, 7.347], [7.511, 1.663, 11.07], [1.766, 6.825, 7.484], [1.055, 10.217, 8.958], [6.324, 6.992, 7.422], [8.074, 4.49, 9.784], [3.048, 4.561, 10.701], [6.371, 1.542, 8.217], [6.106, 6.777, 5.817], [2.495, 1.189, 11.534], [8.414, 3.063, 7.495], [5.112, 5.533, 5.414], [2.332, 9.728, 9.846], [1.471, 6.856, 5.874], [6.889, 5.382, 12.014], [10.338, 9.441, 9.684], [4.819, 0.511, 5.073], [3.223, 9.399, 14.595], [8.879, 8.308, 6.754], [4.575, 4.393, 11.081], [3.632, 4.993, 7.46], [3.628, 3.132, 5.427], [0.225, 10.426, 12.078], [1.988, 4.86, 11.97], [6.455, 6.546, 13.059], [4.064, 9.774, 12.046], [1.202, 9.896, 5.82], [1.726, 8.403, 5.34], [6.344, 4.565, 10.664], [1.096, 9.805, 7.424], [4.09, 7.516, 8.503], [7.354, 10.024, 5.341], [8.47, 1.973, 12.348], [2.425, 3.341, 9.79], [0.921, 2.783, 9.598], [10.402, 6.494, 5.607], [4.127, 9.408, 23.493], [9.384, 9.403, 23.505], [5.274, 0.655, 23.927], [2.826, 9.308, 19.714], [1.939, 4.14, 20.178], [0.348, 2.403, 22.108], [6.925, 0.765, 20.239], [5.599, 5.907, 22.108], [5.27, 4.157, 23.922], [3.734, 9.133, 17.664], [4.123, 5.904, 23.492], [8.13, 2.403, 21.922], [5.663, 0.849, 18.42], [1.465, 0.655, 22.39], [6.071, 4.993, 16.382], [0.104, 7.431, 17.75], [7.027, 6.157, 18.225], [8.374, 5.988, 19.783], [0.35, 9.404, 22.11], [8.125, 5.906, 21.921], [4.058, 0.468, 19.664], [9.422, 7.747, 19.421], [6.961, 4.279, 20.187], [1.46, 7.653, 22.386], [5.926, 4.251, 18.411], [2.93, 2.239, 19.812], [6.747, 0.501, 16.553], [2.834, 0.659, 23.866], [0.316, 0.661, 18.412], [0.027, 7.649, 23.92], [2.798, 6.034, 19.79], [5.269, 7.655, 23.924], [6.815, 0.147, 11.283], [0.488, 3.55, 16.179], [8.088, 0.655, 23.884], [5.242, 7.589, 18.047], [4.124, 2.404, 23.495], [9.424, 5.605, 17.806], [2.873, 5.901, 21.903], [6.3, 9.378, 18.644], [1.461, 4.153, 22.388], [2.879, 9.416, 21.905], [1.422, 5.915, 18.264], [5.605, 9.408, 22.113], [8.37, 2.356, 19.761], [7.085, 7.601, 20.37], [2.83, 4.156, 23.861], [9.382, 2.4, 23.505], [0.345, 5.902, 22.105], [9.035, 9.79, 17.691], [8.084, 7.655, 23.878], [6.715, 4.155, 22.404], [0.027, 4.152, 23.922], [1.314, 7.916, 16.13], [2.877, 2.402, 21.904], [1.579, 0.604, 20.198], [2.831, 7.657, 23.856], [1.658, 2.339, 18.287], [8.036, 9.369, 19.735], [9.542, 4.164, 19.908], [9.379, 5.901, 23.504], [4.445, 5.579, 18.722], [8.084, 4.154, 23.878], [8.134, 9.412, 21.922], [0.33, 4.037, 18.258], [0.031, 0.652, 23.925], [1.664, 7.64, 20.336], [6.719, 0.656, 22.407], [5.737, 10.26, 14.267], [5.604, 2.405, 22.114], [6.714, 7.656, 22.405], [1.241, 9.231, 18.339], [2.388, 9.366, 16.306], [3.975, 1.309, 13.914], [8.555, 4.526, 15.563], [2.132, 2.771, 15.304], [7.408, 6.57, 14.377], [4.586, 2.881, 18.996], [4.202, 6.824, 16.421], [0.942, 2.059, 13.61], [8.987, 3.082, 14.066], [0.332, 2.524, 11.11], [4.123, 7.759, 19.773], [4.465, 1.255, 16.781], [9.757, 4.974, 13.129], [4.415, 5.343, 15.284], [7.847, 6.066, 16.218], [6.673, 8.003, 16.476], [9.414, 0.51, 19.906], [0.12, 5.634, 11.469], [6.984, 2.484, 18.258], [9.178, 7.52, 16.26], [4.982, 6.114, 13.679], [7.1, 2.425, 14.639], [9.643, 2.32, 18.15], [7.97, 9.462, 15.93], [5.501, 1.574, 15.208], [2.591, 4.817, 15.074]]}, "structure_after_r2SCAN": {"cell_angstrom": [10.5, 10.5, 29.0], "elements": "O O O Si O Si O Si O O O Si Si O Si O Si O O Si O O O Si Si O O O Si Si O Si O Si O Si O Si O Si O O Si O Si O O O O Si O O O O O O O O O O Si O Si O Si O O O O O Si O Hf Hf O Hf O O O O O O Hf O Hf Hf O Hf O Hf O O O O O Hf Hf Hf O O Hf O Hf O O O O Hf Hf O O O Hf O O O Hf O O Hf O O O Hf O O O O O O Hf O Hf O O O Hf O O Hf O O Hf O Ta O O Po O O O O Po O O O O Ta Ta O O Po O O O O O Po Ta O", "tags": "11101001101000111110100100000011100101010110010010110101001111001000111022211212212212111122111211121212112121212212112221222121211121221212122111111111111111111111111111", "positions_angstrom": [[2.573, 5.864, 9.77], [0.874, 0.381, 16.064], [4.424, 0.486, 9.656], [3.048, 6.274, 8.305], [5.779, 5.656, 9.52], [3.704, 4.766, 5.84], [3.866, 1.414, 7.35], [3.275, 0.058, 10.705], [0.069, 7.549, 11.643], [5.513, 8.206, 5.225], [6.335, 2.973, 10.712], [8.765, 9.824, 6.158], [5.03, 0.634, 8.167], [2.208, 0.648, 5.401], [0.831, 1.312, 12.052], [6.333, 8.366, 9.715], [5.654, 7.15, 8.863], [8.409, 8.891, 11.379], [8.396, 1.546, 9.713], [8.962, 6.721, 6.349], [6.152, 8.145, 12.256], [8.94, 5.704, 7.628], [10.147, 10.12, 5.313], [4.109, 10.379, 13.508], [7.987, 1.631, 8.144], [7.657, 6.452, 5.378], [0.04, 3.918, 8.786], [5.44, 9.821, 7.275], [5.764, 9.775, 5.668], [8.961, 4.293, 8.425], [4.511, 3.439, 16.098], [10.0, 9.028, 11.189], [0.851, 1.3, 8.871], [3.611, 1.467, 5.75], [2.461, 5.691, 5.237], [6.833, 9.086, 11.105], [8.666, 0.412, 7.347], [7.358, 1.71, 10.975], [1.766, 6.825, 7.484], [0.966, 10.179, 8.947], [6.324, 6.992, 7.422], [8.31, 4.584, 9.893], [2.785, 4.573, 10.734], [6.371, 1.542, 8.217], [6.106, 6.777, 5.817], [2.357, 1.162, 11.49], [8.414, 3.063, 7.495], [5.112, 5.533, 5.414], [2.236, 9.681, 9.836], [1.471, 6.856, 5.874], [6.647, 5.43, 11.982], [10.227, 9.389, 9.617], [4.819, 0.511, 5.073], [2.948, 9.618, 14.37], [8.879, 8.308, 6.754], [4.312, 4.429, 11.232], [3.632, 4.993, 7.46], [3.628, 3.132, 5.427], [0.113, 10.33, 12.018], [1.572, 4.813, 11.829], [6.265, 6.684, 12.958], [4.006, 9.87, 11.978], [1.202, 9.896, 5.82], [1.726, 8.403, 5.34], [5.889, 4.586, 10.801], [1.096, 9.805, 7.424], [4.09, 7.516, 8.503], [7.354, 10.024, 5.341], [8.222, 1.971, 12.309], [2.355, 3.288, 9.798], [0.848, 2.734, 9.584], [10.402, 6.494, 5.607], [3.691, 9.351, 23.063], [8.948, 9.346, 23.075], [4.838, 0.598, 23.497], [2.44, 9.246, 19.346], [1.532, 4.079, 19.733], [-0.088, 2.346, 21.679], [6.536, 0.752, 19.845], [5.163, 5.85, 21.678], [4.834, 4.1, 23.492], [3.353, 8.983, 17.392], [3.687, 5.847, 23.063], [7.694, 2.346, 21.492], [5.263, 0.809, 18.155], [1.029, 0.598, 21.961], [5.976, 5.176, 15.755], [-0.122, 7.415, 17.498], [6.68, 6.02, 17.788], [7.957, 5.895, 19.396], [-0.086, 9.348, 21.68], [7.689, 5.849, 21.492], [3.669, 0.386, 19.363], [9.009, 7.737, 19.055], [6.587, 4.175, 19.677], [1.024, 7.596, 21.957], [5.488, 4.106, 17.71], [2.576, 2.171, 19.416], [6.55, 0.598, 16.273], [2.398, 0.602, 23.436], [-0.116, 0.648, 18.06], [-0.409, 7.592, 23.49], [2.486, 5.971, 19.398], [4.833, 7.598, 23.494], [6.628, 0.216, 11.13], [0.309, 3.665, 15.887], [7.652, 0.598, 23.454], [4.98, 7.533, 17.854], [3.688, 2.347, 23.065], [9.147, 5.635, 17.53], [2.437, 5.844, 21.474], [5.915, 9.361, 18.296], [1.025, 4.096, 21.958], [2.442, 9.359, 21.476], [1.177, 5.855, 17.838], [5.169, 9.351, 21.684], [7.95, 2.408, 19.362], [6.606, 7.523, 19.883], [2.394, 4.099, 23.432], [8.946, 2.343, 23.075], [-0.091, 5.845, 21.675], [8.616, 9.878, 17.368], [7.648, 7.598, 23.449], [6.279, 4.098, 21.974], [-0.409, 4.095, 23.493], [1.055, 7.9, 15.802], [2.441, 2.346, 21.474], [1.18, 0.577, 19.788], [2.395, 7.6, 23.426], [1.364, 2.296, 17.844], [7.693, 9.345, 19.342], [9.196, 4.148, 19.585], [8.943, 5.844, 23.074], [4.181, 5.485, 18.43], [7.648, 4.097, 23.448], [7.698, 9.356, 21.493], [0.04, 4.029, 17.979], [-0.405, 0.595, 23.496], [1.243, 7.554, 19.861], [6.283, 0.599, 21.978], [5.568, 10.336, 14.196], [5.168, 2.348, 21.685], [6.278, 7.599, 21.975], [0.865, 9.248, 17.975], [2.053, 9.385, 16.033], [3.923, 1.532, 13.801], [8.42, 4.585, 15.338], [1.857, 2.598, 15.288], [7.392, 6.773, 14.114], [4.292, 2.754, 18.722], [3.8, 6.706, 16.223], [0.745, 1.944, 13.549], [8.799, 3.046, 13.999], [0.179, 2.452, 11.061], [3.75, 7.69, 19.489], [4.064, 0.955, 16.498], [9.391, 4.706, 12.926], [4.162, 5.346, 15.063], [7.698, 6.139, 15.96], [6.364, 7.997, 16.204], [9.013, 0.523, 19.56], [-0.34, 5.47, 11.248], [6.634, 2.433, 17.799], [8.948, 7.654, 16.036], [4.795, 6.314, 13.57], [6.696, 2.726, 14.382], [9.31, 2.356, 17.794], [7.602, 9.453, 15.617], [5.304, 1.718, 15.181], [2.636, 4.364, 14.501]]}, "run_times": ["melt and quench of 2 cells with the learned potential PET-MAD, 64 runs (170 atoms): 2,126 to 9,686 s each on 4 vCPUs (AMD EPYC, Intel Xeon).", "r²SCAN relaxation, 126 runs (170 atoms): 477 to 2,727 s each on 16 vCPUs (AMD EPYC, Intel Xeon).", "HSE06 single point, 4 runs (170 atoms): 732 to 1,342 s each on 16 vCPUs (AMD EPYC, Intel Xeon)."]}